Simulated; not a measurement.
{"formula": "Ti2Ru3Sb2", "space_group": "R3m", "property": "spontaneous polarisation and its reversal", "method": {"name": "r²SCAN, with a search for a non-polar structure from which the Berry phase could be followed, at 0 K", "program": "The DFT code, with our own scripts for that search", "known_error": "The error of these figures isn't known, since our tests against measurement counted no such run."}, "notes": ["Of three far references that were found, DFT was given only the two that a learned potential, PET-OMat, chose after relaxing each itself. No value here is the potential's.", "References were sought only in the crystal's primitive cell. An antipolar order that needs a larger cell wasn't tried, and could lie far lower, even below the crystal.", "The search can miss a real ferroelectric, as in our tests it did NaNO₂, which reverses by turning its groups.", "The values leave out spin–orbit coupling."], "caution": "Some of these results are doubtful; see the notes after them.", "values": {"spontaneous_polarisation_μC_per_cm2": null, "switching_barrier_upper_bound_meV_per_atom": null, "polar_well_depth_upper_bound_meV_per_atom": null, "ideal_switching_field_upper_bound_MV_per_cm": null}, "structure": {"cell": {"a": 4.375, "c": 21.272}, "sites": [["Ti", "3a", 0, 0, 0], ["Ti", "3a", 0, 0, 0.4925], ["Ru", "3a", 0, 0, 0.1241], ["Ru", "3a", 0, 0, 0.6186], ["Ru", "3a", 0, 0, 0.8724], ["Sb", "3a", 0, 0, 0.2528], ["Sb", "3a", 0, 0, 0.7426]], "relaxed_in": "r²SCAN", "starting_structure": "a calculated one from the Open Quantum Materials Database"}, "ground_state": {"method": "r²SCAN", "program": "dft", "energy_above_hull_meV_per_atom": 0, "magnetic_order": "none"}, "notes_on_the_results": {"notes": ["This run failed a check, so its figures are only in these notes, as calculated, and aren't given as values. The non-polar structure that was found is so distant that, without a firm path to it, it says little of the polar well.", "No polarisation or barrier is given. The reference is a non-polar structure halfway to the reversed crystal, but it has no gap, or one under 0.15 eV, in r²SCAN (whose gaps are usually too narrow). Each atom is taken straight to a nearby place of its kind in the reversed copy, so routes on which a group turns far, and most on which layers slide, aren't tried.", "Relaxed with its symmetry held, the reference has space group R-3m, and came out 285 meV per atom above the crystal.", "With its own axes and origin, it has a = 4.445 Å and c = 20.977 Å, with Ti at 6c (0, 0, 0.1282), Ru at 3a (0, 0, 0), Ru at 6c (0, 0, 0.2472) and Sb at 6c (0, 0, 0.393).", "Another reference, in space group C2/m, lies 604 meV per atom above the crystal. It gives no polarisation, since it has no gap, or one under 0.15 eV, in r²SCAN (whose gaps are usually too narrow).", "The search found only far references, which take a large shear, or a shift of over 1.2 Å for some atom or 0.56 Å as a root mean square. A real crystal may well not switch by so long a route.", "The remaining notes are on the crystal's structure and ground state.", "Without spin–orbit coupling, a narrow gap in r²SCAN of a compound of Sb, Te, Hg or Tl can be too wide as well as too narrow."]}, "run_times": {"this_property": ["The learned potential PET-OMat, screening of polarisation-switching paths (7 atoms, 3 paths): 13 s on 4 vCPUs (AMD EPYC).", "r²SCAN relaxation (7 atoms, 160 k-points, 8 steps): 13 s on 4 vCPUs (AMD EPYC).", "r²SCAN relaxation, 4 runs (7 atoms): from 11 s (360 k-points, 5 steps) to 47 s (792 k-points, 5 steps) on 16 vCPUs, summing to 87 s.", "r²SCAN single point (7 atoms, 726 k-points): 6 s on 16 vCPUs (AMD EPYC).", "r²SCAN single point with band energies, 2 runs (7 atoms, 405 k-points): 7 s (bands at 518 k-points) and 16 s (bands at 1,700 k-points) on 16 vCPUs (AMD EPYC).", "r²SCAN single point with band energies, 2 runs (7 atoms, 405 k-points): 10 s (bands at 26 k-points) and 11 s (bands at 71 k-points) on 4 vCPUs (AMD EPYC).", "Together these used 34 vCPU-minutes."]}}